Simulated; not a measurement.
{"formula": "Ba2VN3", "space_group": "Cmce", "property": "band gap under pressure", "method": {"name": "r²SCAN, from cells of slightly less and more volume with the shape and atoms relaxed, at 0 K", "program": "dft", "known_error": "In our tests of r²SCAN on nine mostly stiff crystals without moments, the gap's dE/d ln V was on average 1.0 eV from the measured one and its dE/dP 7 meV per GPa, though a soft crystal's error per GPa can be many times that."}, "notes": ["The remaining notes are on the crystal's structure and ground state.", "The gap in r²SCAN is typically 20 to 30% too narrow, by our tests."], "values": {"gap_slope_with_pressure_meV_per_GPa": 28.0, "gap_slope_with_log_volume_eV": -2.25, "least_direct_gap_slope_with_log_volume_eV": -2.25, "hydrostatic_bulk_modulus_GPa": 80.3}, "structure": {"cell": {"a": 5.885, "b": 11.576, "c": 12.998}, "sites": [["Ba", "8f", 0, 0.0558, 0.1456], ["Ba", "8f", 0, 0.1411, 0.5775], ["V", "8f", 0, 0.245, 0.3321], ["N", "8e", 0.25, 0.277, 0.25], ["N", "8f", 0, 0.0961, 0.3658], ["N", "8f", 0, 0.1665, 0.9426]], "relaxed_in": "r²SCAN", "starting_structure": "a calculated one from the Materials Project"}, "ground_state": {"method": "r²SCAN", "program": "dft", "energy_above_hull_meV_per_atom": 0, "band_gap_eV": 1.78, "magnetic_order": "none"}, "notes_on_the_results": {"notes": ["With 2% less and more volume (steps of 0.02 in ln V), and the shape and atoms relaxed, the pressure changes by +1.68 and −1.54 GPa, which is a bulk modulus of 80.3 GPa. Each 1% of volume changes a by 0.30%, b by 0.42% and c by 0.28%.", "The r²SCAN gap changes by +47 meV when squeezed and by −43 meV when stretched, so dE/d ln V is −2.25 eV and dE/dP is 28.0 meV per GPa.", "The gap stays direct, so the least direct gap has nearly the same slope."]}, "run_times": {"this_property": ["r²SCAN relaxation in a fixed cell, 6 runs (24 atoms, 120 k-points): from 23 s (2 steps) to 38 s (3 steps) on 16 vCPUs, summing to 2.8 min.", "r²SCAN single point with band energies, 3 runs (24 atoms, 24 k-points, bands at 23 k-points): 10 to 11 s each on 16 vCPUs (AMD EPYC), summing to 31 s.", "Together these used 54 vCPU-minutes."]}}